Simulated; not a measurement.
{"formula": "Sr2Zn2Sb2O", "space_group": "P6_3/mmc", "property": "electronic permittivity and Born charges", "method": {"name": "HSE06 perturbation theory, with the ions held, on the structure from r²SCAN", "program": "dft", "known_error": "In our tests of HSE06 on 19 crystals without moments, the electronic permittivity was typically 2% from the measured one, and at worst 35% too low."}, "notes": ["The indices and the reflectance, at normal incidence, hold well below the gap and above the vibrations, and the polarisability is by Clausius and Mossotti's relation. A single permittivity is a mean over directions, and the single index and the reflectance follow from the mean electronic permittivity. The principal indices are listed lowest first, and the birefringence is their spread.", "Tensors have x along a and y in the plane of a and b, and a Born tensor is that of the atom at its site's listed position, with a row for each direction of the field. An element's sites are numbered in the structure's order.", "The structure's stability wasn't tested in HSE06.", "The values leave out spin–orbit coupling.", "The remaining notes are on the crystal's structure and ground state.", "The gap of an oxide of Zn, Cd, In or tetravalent Sn in r²SCAN is often half the real one.", "With spin–orbit coupling a gap in r²SCAN is usually too narrow, so it needn't be nearer the real one than the gap without."], "caution": "Some of these results are doubtful; see the notes after them.", "values": {"electronic_permittivity": 9.26, "refractive_index": 3.04, "principal_refractive_indices": [2.624, 3.231, 3.231], "birefringence": 0.607, "reflectance_below_the_gap": 0.255, "electronic_polarisability_Å3_per_formula_unit": 29.6, "electronic_permittivity_tensor": [[10.4, 0, 0], [0, 10.4, 0], [0, 0, 6.89]], "born_charges_e": [{"site": "Sr1", "mean": 2.33, "tensor": [[2.18, 0, 0], [0, 2.18, 0], [0, 0, 2.62]]}, {"site": "Sr2", "mean": 2.91, "tensor": [[2.86, 0, 0], [0, 2.86, 0], [0, 0, 3.02]]}, {"site": "Zn", "mean": 1.91, "tensor": [[2.01, 0, 0], [0, 2.01, 0], [0, 0, 1.7]]}, {"site": "Sb", "mean": -2.89, "tensor": [[-3.33, 0, 0], [0, -3.33, 0], [0, 0, -2.01]]}, {"site": "O", "mean": -3.27, "tensor": [[-2.39, 0, 0], [0, -2.39, 0], [0, 0, -5.02]]}]}, "structure": {"cell": {"a": 4.458, "c": 19.675}, "sites": [["Sr", "2a", 0, 0, 0], ["Sr", "2b", 0, 0, 0.25], ["Zn", "4f", "1/3", "2/3", 0.1478], ["Sb", "4f", "1/3", "2/3", 0.6098], ["O", "2c", "1/3", "2/3", 0.25]], "relaxed_in": "r²SCAN", "starting_structure": "a guess, made by putting other elements into another crystal's structure, and relaxing or resizing it with learned potentials"}, "ground_state": {"method": "r²SCAN", "program": "dft", "energy_above_hull_meV_per_atom": 0, "magnetic_order": "none"}, "notes_on_the_results": {"notes": ["The DFT code puts the error of ε∞ from its k-points at 0.25, or 2.7% of its mean, which is within the 5% that we allow.", "Where the gap without exact exchange is narrow or closed, as it is here, HSE06's electronic permittivity can be far off."]}, "run_times": {"this_property": ["HSE06 single point (14 atoms, 50 k-points): 28 s on 16 vCPUs (AMD EPYC).", "HSE06 DFPT permittivity and Born charges with their ground state (14 atoms, 50 k-points, 784-point k-mesh for the field's response in a reduced basis, 9-point k-mesh for the exact exchange in that response): 39 min on 32 vCPUs (Intel Xeon).", "Together these used 21 vCPU-hours."]}}